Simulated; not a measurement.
{"formula": "Ca6Bi3As", "space_group": "P2_1/c", "property": "band gap", "method": {"name": "HSE06, without phonons or spin–orbit coupling, but for the values that name the coupling", "program": "dft", "known_error": "In our tests on 56 compounds of Tl, Pb or Bi, HSE06 without spin–orbit coupling missed the measured gap by 0.5 eV on average, and was usually too wide."}, "notes": ["The change that spin–orbit coupling makes to the gap is from HSE06 made self-consistent with it.", "In our tests on 16 gaps under 4 eV, HSE06 with the coupling was 0.2 eV narrower than measured on average, and it can be 1 eV narrower in an ionic crystal.", "The remaining notes are on the crystal's structure and ground state.", "The ground state's two gaps alone don't show whether spin–orbit coupling has inverted the bands."], "caution": "Some of these results are doubtful; see the notes after them.", "values": {"band_gap_eV": 1.02, "gap_type": "direct", "valence_top_at": "Γ", "conduction_bottom_at": "Γ", "least_direct_gap_eV": 1.02, "band_gap_with_spin_orbit_eV": 0.71, "least_direct_gap_with_spin_orbit_eV": 0.71}, "structure": {"cell": {"a": 7.702, "b": 8.219, "c": 13.266, "beta": 124.88}, "sites": [["Ca", "4e", 0.1333, 0.1802, 0.4385], ["Ca", "4e", 0.2488, 0.7022, 0.4267], ["Ca", "4e", 0.4003, 0.07, 0.2593], ["Bi", "2a", 0, 0, 0], ["Bi", "4e", 0.2228, 0.0755, 0.7468], ["As", "2d", 0.5, 0, 0.5]], "relaxed_in": "r²SCAN+rVV10", "starting_structure": "a calculated one from the Alexandria database"}, "ground_state": {"method": "r²SCAN+rVV10", "program": "dft", "energy_above_hull_meV_per_atom": 63, "band_gap_eV": 0.98, "band_gap_with_spin_orbit_eV": 0.72, "magnetic_order": "none"}, "notes_on_the_results": {"notes": ["In so narrow a gap the coupling may have inverted the bands, which this calculation doesn't check."]}, "run_times": {"this_property": ["HSE06 single point with band energies (20 atoms, 18 k-points, bands at 7 k-points): 30 s on 32 vCPUs (AMD EPYC).", "HSE06 single point with band energies (20 atoms, 8 k-points, bands at 5 k-points): 31 s on 16 vCPUs (AMD EPYC).", "HSE06+SOC single point (20 atoms, 18 k-points): 3.1 min on 32 vCPUs (AMD EPYC).", "Together these used 2.1 vCPU-hours."]}}